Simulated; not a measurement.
{"formula": "BaS3", "space_group": "Aea2", "property": "electric field gradients and quadrupole couplings", "method": {"name": "r²SCAN+rVV10", "program": "dft", "known_error": "In our tests on 74 crystals, 83 quadrupole couplings of various elements lay typically 10% from the measured ones, and within 25% four times in five, though small ones can be far off."}, "notes": ["The gradients are for atoms at rest. Vzz is the tensor's principal value of largest size. A coupling is the size of eQVzz/h, for the isotope's tabulated quadrupole moment Q (Stone, IAEA, INDC(NDS)-0833, 2021). A site's number counts its element's sites in the structure's order.", "The remaining notes are on the crystal's structure and ground state.", "The gap in r²SCAN+rVV10 is typically 20 to 30% too narrow, by our tests."], "structure": {"cell": {"a": 6.95, "b": 8.625, "c": 7.421}, "sites": [["Ba", "4a", 0, 0, 0], ["S", "4a", 0, 0, 0.4691], ["S", "8b", 0.1279, 0.1644, 0.6352]], "relaxed_in": "r²SCAN+rVV10", "starting_structure": "a calculated one from the Alexandria database"}, "values": {"sites": {"Ba": {"Vzz_1e21_V_per_m2": -8.52, "asymmetry": 0.36, "isotope": "137Ba", "quadrupole_coupling_size_MHz": 48.6, "highest_NQR_line_MHz": 24.8}, "S1": {"Vzz_1e21_V_per_m2": -27.3, "asymmetry": 0.52, "Vzz_axis": "at 89° to its shortest bond (to S)", "isotope": "33S", "quadrupole_coupling_size_MHz": 45.9, "highest_NQR_line_MHz": 24.0}, "S2": {"Vzz_1e21_V_per_m2": 27.3, "asymmetry": 0.12, "Vzz_axis": "towards a neighbouring S", "isotope": "33S", "quadrupole_coupling_size_MHz": 45.7, "highest_NQR_line_MHz": 22.9}}}, "ground_state": {"method": "r²SCAN+rVV10", "program": "dft", "energy_above_hull_meV_per_atom": 54, "magnetic_order": "none"}, "notes_on_the_results": {"notes": ["By Löwdin's projections, S1's p orbital along the axis of Vzz holds 1.83 electrons, and the two across it 1.14 each on average; S2's p orbital along the axis of Vzz holds 1.03 electrons, and the two across it 1.74 each on average. These counts move charge from anions to cations, so they compare only between sites with like neighbours, and to about 0.03 electron. In our tests such counts followed large changes of a gradient, but not always those of about 10%.", "The remaining notes are on the crystal's structure and ground state.", "The crystal lies 54 meV per atom above another structure of this formula, one from the Materials Project in space group P-42_1m."]}, "run_times": {"this_property": ["r²SCAN+rVV10 single point with electric field gradients (8 atoms, 192 k-points): 14 s on 4 vCPUs (AMD EPYC).", "r²SCAN+rVV10 single point (8 atoms, 192 k-points): 20 s on 4 vCPUs (AMD EPYC).", "Together these used 2.3 vCPU-minutes."]}}